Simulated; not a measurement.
{"formula": "La4Ge3", "space_group": "I-43d", "property": "surface energy and work function", "of": {"face": "(1 0 0)", "termination": "half a plane of Ge, with 2 La at 0.62 Å beneath it as cut"}, "method": {"name": "r²SCAN on a slab", "program": "dft", "known_error": "In our r²SCAN tests, work functions were 0.2 eV too low on average and up to 0.7 (37 faces of 16 crystals), and five elements' mean surface energies within 21% of measurement; compounds' are untested."}, "notes": ["The surface stress is rough: in our test on one face of a metal, it went from 0.8 to 1.9 N/m with the mesh and the thickness.", "The cut leaves half of one plane on each side, and a face that ends in a whole plane can have very different values.", "The cut breaks 18.1 La–Ge (3.08 to 3.44 Å) and 4.5 La–La (3.68 Å) bonds per nm², for the two new faces together.", "The slab is bare and stoichiometric. A learned potential (PET-OMat) chose its cut and starting positions, from which r²SCAN relaxed it. A reconstruction may have been missed, and no other thickness was tried."], "caution": "Some of these results are doubtful; see the notes after them.", "structure": {"cell": {"a": 9.397}, "sites": [["La", "16c", 0.0656, 0.0656, 0.0656], ["Ge", "12a", 0.375, 0, 0.25]], "relaxed_in": "r²SCAN", "starting_structure": "a calculated one from the Open Quantum Materials Database", "slab": {"atoms": 42, "thickness_A": 14.1, "surface_cell": {"a": 9.4, "b": 9.4, "gamma": 90.0}}}, "values": {"surface_energy_J_per_m2": 1.01, "work_function_eV": 1.99, "tensile_surface_stress_averaged_over_directions_N_per_m": 0.6, "outer_atoms_move_out_from_slab_middle_A": {"Ge": -1.5}}, "ground_state": {"method": "r²SCAN", "program": "dft", "energy_above_hull_meV_per_atom": 0, "magnetic_order": "none"}, "notes_on_the_results": {"notes": ["Relaxing forms new Ge–Ge bonds of 2.58 Å.", "It moves Ge atoms by up to 2.2 Å, so the values are of a face that has rearranged, and may no longer end as it was cut.", "Another cut of this face gives 1.04 J/m², as the mean of its two sides.", "The remaining notes are on the crystal's structure and ground state.", "The ground state's bands, in r²SCAN, touch or overlap only slightly, and that functional can close a real gap."]}, "run_times": {"this_property": ["The learned potential PET-OMat, first guess at the structure, which DFT may not use (14 atoms): 10 s on 4 vCPUs (AMD EPYC).", "The learned potential PET-OMat, screening and relaxations of candidate slabs, 3 runs (at most 112 atoms): from 61 s (1 face) to 2.6 min (8 faces) on 16 vCPUs, summing to 5.6 min.", "r²SCAN relaxation in a fixed cell, 7 runs (cell with vacuum): from 1.8 min (42 atoms, 15 k-points, 5 steps) to 5.0 min (56 atoms, 15 k-points, 5 steps) on 16 vCPUs (AMD EPYC), summing to 19 min.", "r²SCAN single point, 9 runs: from 1.9 min (42 atoms, 36 k-points, cell with vacuum) to 4.7 min (56 atoms, 28 k-points, cell with vacuum) on 16 vCPUs (AMD EPYC), summing to 25 min.", "r²SCAN single point, 2 runs (14 atoms): 3.0 min (490 k-points) and 3.3 min (504 k-points) on 4 vCPUs (AMD EPYC).", "Together these used 13 vCPU-hours.", "These runs were for 7 cuts of its faces together."]}}